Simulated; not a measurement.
{"formula": "Ba6PoO8", "space_group": "Fm-3m", "property": "relaxed structure and formation energy", "method": {"name": "r²SCAN", "program": "our DFT code", "known_error": "On oxides and halides in our tests, it missed measured formation enthalpies by 0.07 eV per atom and volumes by 1% on average."}, "notes": ["A learned potential took the relaxation's first steps, and DFT finished it. No distortion of lower symmetry was looked for, except any that an order of spins or orbitals brings, so the crystal may be unstable against one.", "The values with spin–orbit coupling rest on a further run, with no atom moved. All the others leave it out. In our tests on six compounds, our DFT code and VASP differed by 0.01 eV per atom on average in the coupling's effect on the formation energy.", "The hull is built from a list of measured and predicted phases of these elements, in the same method. Most of those were relaxed by a learned potential and then loosely by DFT, which in a few left the potential's cell as it was.", "Without spin–orbit coupling, which lowers free atoms of Tl, Pb, Bi and Po, the cohesive energy is too high.", "The density takes Po's mass number as 209.", "A label such as O1 counts that element's sites, in the structure's order.", "The formation energy is relative to bcc Ba, simple cubic Po and O₂ molecules.", "Our list of phases has no other structure of this formula, so none was compared.", "Nearly all the compounds of Po from which the hull is built are copies of like elements' compounds, so a missing competing phase is likelier than usual.", "Polonium has no stable isotope, so this crystal is radioactive."], "caution": "Some of these results are doubtful; see the notes after them.", "values": {"formation_energy_eV_per_atom": -2.49, "energy_above_hull_meV_per_atom": 7, "cohesive_energy_eV_per_atom": 4.96, "band_gap_eV": 2.56, "gap_is_direct": false, "least_direct_gap_eV": 2.87, "density_g_per_cm3": 5.97, "volume_Å3_per_atom": 21.54, "magnetic_order": "none", "formation_energy_with_spin_orbit_eV_per_atom": -2.447, "band_gap_with_spin_orbit_eV": 2.53, "least_direct_gap_with_spin_orbit_eV": 2.84, "dimensions_of_bonding": 3, "is_polar": false, "nearest_neighbours_Å": {"Po–O": 2.3, "Ba–O": 2.72}, "neighbours": {"Ba": "6 O (2 at 2.72 and 4 at 2.76 Å) [BaO₆ octahedron, angles 72 to 108°]", "Po": "6 O at 2.30 Å [PoO₆ octahedron]", "O1": "6 Ba at 2.72 Å", "O2": "1 Po at 2.30 Å and 4 Ba at 2.76 Å"}, "shortest_distances_of_other_pairs_Å": {"Ba–Ba": 3.85, "Ba–Po": 3.85}, "lowest_mixture_of_other_formulas": [{"formula": "BaO", "space_group": "Fm-3m", "share_of_atoms": 0.6, "formation_energy_eV_per_atom": -2.759, "structure_is_from": "the Materials Project"}, {"formula": "Ba3Po2O7", "space_group": "Cmcm", "share_of_atoms": 0.4, "formation_energy_eV_per_atom": -2.104, "structure_is_by_analogy": true}], "energy_above_that_mixture_meV_per_atom": 7}, "structure": {"cell": {"a": 10.892}, "sites": [["Ba", "24d", 0, 0.25, 0.25], ["Po", "4a", 0, 0, 0], ["O", "8c", 0.25, 0.25, 0.25], ["O", "24e", 0.2111, 0, 0]], "relaxed_in": "r²SCAN", "before_relaxation": {"source": "a guess, made by putting other elements into another crystal's structure, with its cell estimated from like compounds, by learned potentials and a fit to DFT's volumes", "space_group": "Fm-3m", "cell": {"a": 10.895}, "sites": [["Ba", "24d", 0, 0.25, 0.25], ["Po", "4a", 0, 0, 0], ["O", "8c", 0.25, 0.25, 0.25], ["O", "24e", 0.2123, 0, 0]]}}, "notes_on_the_results": {"notes": ["Through its 6 O, Ba shares edges with 8 Ba and 2 Po, and corners with 6 Ba (Ba–O–Ba 162 to 180°). Through its 6 O, Po shares edges with 12 Ba.", "The relaxed crystal is itself among the listed phases, one built by analogy with a form of Ba₆ThO₈.", "No moments survive from a start with parallel spins.", "The band gap is indirect, from X to Γ. The least direct gap lies at X.", "Spin–orbit coupling narrows the gap in r²SCAN little, if at all. In our tests on such compounds of Pb, Bi or Po, that gap was typically 20 to 30% narrower than HSE06's, which may itself be too wide."]}, "run_times": {"relaxation_and_ground_state": ["The learned potential PET-MAD, first guess at the structure, which DFT may not use (15 atoms): 12 s on 4 vCPUs (AMD EPYC).", "Our DFT code, r²SCAN single point, 3 runs (15 atoms): from 9 s (3×3×3 k-mesh) to 24 s (3×3×3 k-mesh, spin-polarised) on 4 vCPUs (Intel Xeon), summing to 50 s.", "Our DFT code, r²SCAN relaxation (15 atoms, 3×3×3 k-mesh, 6 steps): 39 s on 4 vCPUs (Intel Xeon).", "Our DFT code, r²SCAN single point with band energies, 2 runs (15 atoms, 3×3×3 k-mesh): 10 s (bands at 21 k-points) and 10 s (bands at 5 k-points) on 4 vCPUs.", "Our DFT code, r²SCAN+SOC single point with band energies (15 atoms, 3×3×3 k-mesh, bands at 8 k-points): 27 s on 16 vCPUs (Intel Xeon).", "Together these used 15 vCPU-minutes."]}}